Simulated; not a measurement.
{"formula": "PbVF5", "space_group": "I4/m", "property": "electric field gradients and quadrupole couplings", "method": {"name": "r²SCAN+U (U = 1 eV on V)", "program": "dft", "known_error": "In our tests on 74 crystals, none a known magnet or with a U, 83 quadrupole couplings lay typically 10% from the measured ones, but small ones can be far off, and in four salts with nearly degenerate d orbitals Fe's Mössbauer splittings were mostly 1.6 to 3 times too large."}, "notes": ["The gradients are for atoms at rest. Vzz is the tensor's principal value of largest size. A coupling is the size of eQVzz/h, for the isotope's tabulated quadrupole moment Q (Stone, IAEA, INDC(NDS)-0833, 2021). A site's number counts its element's sites in the structure's order.", "Spin–orbit coupling is left out, which can move the gradients at and beside Pb. In our tests it moved some heavy elements' by next to nothing, and Bi's in Bi₂Se₃ by over half.", "We haven't compared a gradient at Pb1 and Pb2 with measurement, so the known error doesn't cover it.", "The gradients are those of the magnetic state, whose order, uneven filling of the orbitals or slight distortion can give a site a gradient or an asymmetry that the structure's symmetry forbids. Where it makes a site's atoms differ, the largest is given. An NQR line leaves out the hyperfine field of that order, which would split it.", "The remaining notes are on the crystal's structure and ground state.", "In our tests on five chlorides and bromides, the gap in r²SCAN with a U was up to 1.5 eV too narrow. We have tested no fluoride, whose gap may be several eV too narrow.", "r²SCAN+U can choose the wrong magnetic order, or give one to a crystal that really has none."], "caution": "Some of these results are doubtful; see the notes after them.", "values": {"sites": {"Pb1": {"Vzz_1e21_V_per_m2": -9.02, "asymmetry": 0.12}, "Pb2": {"Vzz_1e21_V_per_m2": 11.6, "asymmetry": 0.07}, "V1": {"Vzz_1e21_V_per_m2": -9.84, "asymmetry": 0.15, "Vzz_axis": "at right angles to c (towards a neighbouring F)", "isotope": "51V", "quadrupole_coupling_size_MHz": 12.4, "highest_NQR_line_MHz": 2.64}, "V2": {"Vzz_1e21_V_per_m2": -12.3, "asymmetry": 0.0, "Vzz_axis": "along c (towards a neighbouring F)", "isotope": "51V", "quadrupole_coupling_size_MHz": 15.4, "highest_NQR_line_MHz": 3.3}, "V3": {"Vzz_1e21_V_per_m2": -8.45, "asymmetry": 0.12, "Vzz_axis": "at right angles to c (towards a neighbouring F)", "isotope": "51V", "quadrupole_coupling_size_MHz": 10.6, "highest_NQR_line_MHz": 2.27}, "F1": {"Vzz_1e21_V_per_m2": 8.64, "asymmetry": 0.0}, "F2": {"Vzz_1e21_V_per_m2": 9.24, "asymmetry": 0.0}, "F3": {"Vzz_1e21_V_per_m2": 10.2, "asymmetry": 0.0}, "F4": {"Vzz_1e21_V_per_m2": 8.23, "asymmetry": 0.08}, "F5": {"Vzz_1e21_V_per_m2": -7.22, "asymmetry": 0.81}, "F6": {"Vzz_1e21_V_per_m2": -7.28, "asymmetry": 0.47}, "F7": {"Vzz_1e21_V_per_m2": 4.67, "asymmetry": 0.47}, "F8": {"Vzz_1e21_V_per_m2": -6.56, "asymmetry": 0.89}, "F9": {"Vzz_1e21_V_per_m2": 6.5, "asymmetry": 0.48}}}, "structure": {"cell": {"a": 14.566, "c": 7.528}, "sites": [["Pb", "8h", 0.0495, 0.2228, 0], ["Pb", "8h", 0.2616, 0.4179, 0], ["V", "4c", 0, 0.5, 0], ["V", "4e", 0, 0, 0.2515], ["V", "8h", 0.1847, 0.6643, 0], ["F", "2a", 0, 0, 0], ["F", "2b", 0, 0, 0.5], ["F", "4d", 0, 0.5, 0.25], ["F", "8h", 0.0611, 0.3828, 0], ["F", "8h", 0.1288, 0.5401, 0], ["F", "8h", 0.2186, 0.2581, 0], ["F", "16i", 0.0411, 0.8752, 0.2459], ["F", "16i", 0.0961, 0.7059, 0.1751], ["F", "16i", 0.1164, 0.2349, 0.3234]], "relaxed_in": "r²SCAN+U (U = 1 eV on V)", "starting_structure": "a calculated one from the Materials Cloud three-dimensional crystals database, as copied in the data set Massive Atomic Diversity"}, "ground_state": {"method": "r²SCAN+U", "program": "dft", "energy_above_hull_meV_per_atom": 17, "magnetic_order": "ferrimagnetic", "kind_of_order_is_decided_in_this_method": false}, "notes_on_the_results": {"notes": ["By Löwdin's projections, V1's d orbitals hold 3.07 electrons, and dxy + dx²−y² − (dxz + dyz)/2 − dz² is −0.69, with z along the axis of Vzz; V2's d orbitals hold 3.12 electrons, and dxy + dx²−y² − (dxz + dyz)/2 − dz² is −0.78, with z along the axis of Vzz; V3's d orbitals hold 3.09 electrons, and dxy + dx²−y² − (dxz + dyz)/2 − dz² is −0.74, with z along the axis of Vzz. These counts move charge from anions to cations, so they compare only between sites with like neighbours, and to about 0.03 electron. A positive imbalance makes Vzz more positive, but uneven p orbitals, which aren't counted, often outweigh it.", "Where the asymmetry is near 1, Vzz's sign and axis say little.", "The remaining notes are on the crystal's structure and ground state.", "The magnetic order is undecided, since the lowest states are too close to rank with confidence.", "The electrons with a U may settle in several states, and this is the lowest that a search found in this cell."]}, "run_times": {"this_property": ["r²SCAN+U single point with electric field gradients (56 atoms, 48 k-points, spin-polarised): 3.0 min on 16 vCPUs (AMD EPYC).", "r²SCAN+U single point (56 atoms, 48 k-points, spin-polarised): 3.5 min on 16 vCPUs (AMD EPYC).", "Together these used 1.7 vCPU-hours."]}}